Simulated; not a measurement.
{"formula": "K3P6N11", "space_group": "P4_132", "property": "point defect", "of": {"defect": "Na on K's site", "site": ["K", "8c", 0.7506, 0.7506, 0.7506]}, "method": {"name": "HSE06 supercell at one k-point, with the atoms held where r²SCAN left them after a search in PBEsol, and corrected for its size", "program": "VASP 6.6.1, with our DFT code for the band gap and the permittivities, and pydefect 0.10.1 for the correction"}, "notes": ["An electron that might trap itself beside it wasn't sought.", "The remaining notes are on the crystal's structure and ground state.", "The gap in r²SCAN is typically 20 to 30% too narrow, by our tests."], "caution": "Some of these results are doubtful; see the notes after them.", "values": {"stable_charges": null, "transition_levels": null}, "structure": {"cell": {"a": 10.409}, "sites": [["K", "4a", 0.375, 0.375, 0.375], ["K", "8c", 0.7506, 0.7506, 0.7506], ["P", "24e", 0.0334, 0.8221, 0.5516], ["N", "8c", 0.2037, 0.2037, 0.2037], ["N", "12d", 0.125, 0.1976, 0.4476], ["N", "24e", 0.0139, 0.3556, 0.2791]], "relaxed_in": "r²SCAN", "starting_structure": "a calculated one from the Materials Project"}, "ground_state": {"method": "r²SCAN", "program": "our DFT code", "energy_above_hull_meV_per_atom": 0, "magnetic_order": "none"}, "notes_on_the_results": {"notes": ["Charges from +2 to −2 were calculated, in a supercell of 80 atoms whose images lie 10.4 Å apart. There, at one mean-value k-point, away from Γ, VASP relaxed 16 defect structures with PBEsol, and then, with r²SCAN, the best at each charge that the defect held. A relaxation stops, often at its first step in the second functional, once it is predicted to gain under 4 meV more in the first or 8 meV in the second, and that gain is counted. One that runs out of steps may have up to 50 meV left. The size correction (after Kumagai and Oba) uses a static permittivity of 8.5. Of two sites it is on the one that is lowest at a charge of 0, by 0.68 eV in PBEsol. Its other charges were started only there, and on another site its levels may differ.", "VASP then ran HSE06 on two of the defect's structures and on the perfect cell, with the atoms held. Those are the states that were stable in r²SCAN or might become so, and the hybrid hasn't tested any other charge. The valence-band top is the perfect cell's highest level, moved by r²SCAN's step from its k-point to the true top, and the gap of 5.4 eV is HSE06's by our DFT code.", "Its levels in HSE06 aren't settled, since the study in r²SCAN, with self-interaction taken out, traps a hole on it, and the hybrid binds it less than that study does, and by under 0.6 eV if at all, on a structure from that study.", "Counting from the valence-band top, the study from r²SCAN's energies, in the same gap, has (+1/0) at 0.36 eV. That study's energy at a charge of +1 isn't plain r²SCAN's, whose self-interaction tends to spread a carrier. The trapped hole's energy is taken from its orbital, as calculated in the same structure without that carrier. Not all of that study's levels are settled.", "These further numbers aren't settled. By HSE06's own states, at +1 and 0, (+1/0) lies 0.09 eV inside the valence band, and the charge is 0 throughout the gap."], "on_the_method": {"known_error": "This sort of defect wasn't checked systematically, but donors' levels deeper than 0.1 eV were 0.3 eV from measured ones on average, and anion vacancies' 0.5 eV."}}, "run_times": {"this_property": ["Our DFT code, r²SCAN single point (80 atoms, 3×3×3 k-mesh): 14 s on 16 vCPUs (Intel Xeon).", "Our DFT code, HSE06 single point (80 atoms, 4 k-points): 1.7 min on 32 vCPUs (Intel Xeon).", "Our DFT code, r²SCAN single point with band energies (80 atoms, 3×3×3 k-mesh, bands at 4 k-points): 13 s on 16 vCPUs (AMD EPYC).", "Our DFT code, r²SCAN DFPT Γ-point phonons, permittivity and Born charges with their ground state (80 atoms, 3×3×3 k-mesh, further k-points of its own for the field's response): 4.7 min on 16 vCPUs (AMD EPYC).", "pydefect, finite-size charge corrections, 18 runs: 1 to 5 s each on 4 vCPUs, summing to 41 s.", "Its runs, timed or not, include those on the perfect crystal, and the semilocal search for the defect's structures."]}}